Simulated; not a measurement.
{"formula": "K2NaTaTe4", "space_group": "I-42m", "property": "relaxed structure and formation energy", "method": {"name": "r²SCAN+rVV10", "program": "dft"}, "notes": ["A learned potential took the relaxation's first steps, and DFT finished it. No distortion of lower symmetry was looked for, except any that an order of spins or orbitals brings, so the crystal may be unstable against one.", "The values with spin–orbit coupling rest on a further run, with no atom moved. All the others leave it out.", "The hull is built from a list of measured and predicted phases of these elements, in the same method. Most of those were relaxed by a learned potential and then loosely by DFT, which in a few left the potential's cell as it was.", "In our tests the cohesive energies of 22 transition metals missed by 0.4 eV per atom on average, and a compound carries its elements' errors in proportion.", "The formation energy is relative to bcc K, bcc Na, bcc Ta and trigonal Te.", "Our list of phases has no other structure of this formula, so none was compared.", "The gap in r²SCAN+rVV10 is typically 20 to 30% too narrow, by our tests.", "With spin–orbit coupling a gap in r²SCAN+rVV10 is usually too narrow, so it needn't be nearer the real one than the gap without."], "values": {"formation_energy_eV_per_atom": -0.875, "energy_above_hull_meV_per_atom": 16, "cohesive_energy_eV_per_atom": 3.54, "band_gap_eV": 1.3, "gap_is_direct": true, "least_direct_gap_eV": 1.3, "density_g_per_cm3": 4.65, "volume_Å3_per_atom": 35.41, "magnetic_order": "none", "formation_energy_with_spin_orbit_eV_per_atom": -0.873, "band_gap_with_spin_orbit_eV": 1.16, "least_direct_gap_with_spin_orbit_eV": 1.16, "dimensions_of_bonding": 3, "is_polar": false, "nearest_neighbours_Å": {"Ta–Te": 2.62, "Na–Te": 3.15, "K–Te": 3.51}, "neighbours": {"K": "8 Te (4 at 3.51 and 4 at 3.92 Å) and 2 K at 3.87 Å", "Na": "4 Te at 3.15 Å [NaTe₄, with angles of 85 and 123°]", "Ta": "4 Te at 2.62 Å [TaTe₄ tetrahedron]", "Te": "1 Ta at 2.62 Å, 1 Na at 3.15 Å and 4 K (2 at 3.51 and 2 at 3.92 Å)"}, "shortest_distances_of_other_pairs_Å": {"Na–Ta": 3.87}, "lowest_mixture_of_other_formulas": [{"formula": "K3TaTe4", "space_group": "Pnma", "share_of_atoms": 0.667, "formation_energy_eV_per_atom": -0.943, "structure_is_by_analogy": true}, {"formula": "Na2Te", "space_group": "Fm-3m", "share_of_atoms": 0.188, "formation_energy_eV_per_atom": -1.104, "structure_is_from": "the Materials Project"}, {"formula": "TaTe2", "space_group": "C2/m", "share_of_atoms": 0.094, "formation_energy_eV_per_atom": -0.428, "structure_is_from": "the Materials Project"}, {"formula": "TaTe4", "space_group": "P4/ncc", "share_of_atoms": 0.052, "formation_energy_eV_per_atom": -0.297, "structure_is_from": "the Materials Project"}], "energy_above_that_mixture_meV_per_atom": 16}, "structure": {"cell": {"a": 8.551, "c": 7.748}, "sites": [["K", "4c", 0, 0.5, 0], ["Na", "2a", 0, 0, 0], ["Ta", "2b", 0, 0, 0.5], ["Te", "8i", 0.1753, 0.1753, 0.3003]], "relaxed_in": "r²SCAN+rVV10", "before_relaxation": {"source": "a calculated one from the Alexandria database", "space_group": "I-42m", "cell": {"a": 8.714, "c": 7.885}, "sites": [["K", "4c", 0, 0.5, 0], ["Na", "2a", 0, 0, 0], ["Ta", "2b", 0, 0, 0.5], ["Te", "8i", 0.1735, 0.1735, 0.3029]]}}, "notes_on_the_results": {"notes": ["Through its 4 Te, Na shares edges with 2 Ta. Through its 4 Te, Ta shares edges with 2 Na. That count leaves out K.", "No moments survive from a start with parallel spins.", "The band gap is direct, at the zone-boundary point k = (1, 0, 0). Here k is in the reciprocal axes of the conventional cell."], "on_the_method": {"known_error": "On compounds with a large volume per atom in our tests, it missed measured formation enthalpies by 0.06 eV per atom and volumes by 1.7% on average. Its competing phases and elements may have used any of our builds. Put on one zero, their energies agreed within 0.13 meV per atom in nine of ten, but about one magnetic run in fifty ended in another state."}}, "run_times": {"relaxation_and_ground_state": ["The learned potential PET-MAD, first guess at the structure, which DFT may not use (8 atoms): 9 s on 4 vCPUs (AMD EPYC).", "r²SCAN+rVV10 single point, 2 runs (8 atoms): 6 s (3×3×3 k-mesh) and 13 s (32 k-points, spin-polarised) on 4 vCPUs (Intel Xeon).", "r²SCAN+rVV10 relaxation (8 atoms, 32 k-points, 6 steps): 17 s on 4 vCPUs (Intel Xeon).", "r²SCAN+rVV10 relaxation (8 atoms, 144 k-points, 3 steps): 5 s on 16 vCPUs (AMD EPYC).", "r²SCAN+rVV10 single point with band energies, 2 runs (8 atoms, 32 k-points): 11 s (bands at 3 k-points) and 19 s (bands at 36 k-points) on 4 vCPUs (Intel Xeon).", "r²SCAN+rVV10+SOC single point with band energies, 2 runs (8 atoms, 3×3×3 k-mesh): 8 s (with a search for the band edges over many further k-points) and 11 s (bands at 7 k-points) on 16 vCPUs (Intel Xeon).", "Together these used 11 vCPU-minutes."]}}